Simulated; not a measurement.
{"formula": "InAlP2", "space_group": "I-42d", "property": "core-level binding energy in X-ray photoemission", "of": {"line": "In 3d5/2"}, "method": {"name": "HSE06 without the valence electrons' spin–orbit coupling, with a core electron taken out of one atom in a supercell of 64 atoms, and the valence electrons relaxed (ΔSCF)", "program": "dft", "known_error": "In our tests without moments, this calculation in HSE06 put 15 measured lines of elements past Ti too low by 0.4 to 2.8 eV, so only differences between one element's crystals should be set against measurements."}, "notes": ["The hole leaves the supercell charged. The DFT code adds 0.22 eV for its periodic images, with the electrons' permittivity of 8.2 to 8.4 that it gives in r²SCAN.", "Counted from the valence band's top, an energy tells as much of that top as of the atom's charge, and a spectrum that is counted from the Fermi level would lie higher.", "The energies are the calculation's own, with no measured line to set their scale. In the supercell, the DFT code's search for a lower state of the electrons was off. Satellites, vibrations and surfaces are left out.", "The remaining notes are on the crystal's structure and ground state.", "The gap in r²SCAN is typically 20 to 30% too narrow, by our tests."], "structure": {"cell": {"a": 5.691, "c": 11.327}, "sites": [["In", "4a", 0, 0, 0], ["Al", "4b", 0, 0, 0.5], ["P", "8d", 0.2773, 0.25, 0.125]], "relaxed_in": "r²SCAN", "starting_structure": "a calculated one from the Alexandria database"}, "values": {"binding_energy_from_the_valence_band_top_eV": 440.89, "counted_from": "the valence band's top"}, "ground_state": {"method": "r²SCAN", "program": "dft", "energy_above_hull_meV_per_atom": 0, "magnetic_order": "none"}, "notes_on_the_results": {"notes": ["The same calculation in plain r²SCAN gives 443.51 eV. Part of that difference is the core's own, and alike in all of the element's crystals."]}, "run_times": {"this_property": ["HSE06 single point (8 atoms, 72 k-points): 17 s on 16 vCPUs (AMD EPYC).", "r²SCAN DFPT permittivity and Born charges with their ground state (8 atoms, 5×5×5 k-mesh, 7×7×7 k-mesh for the density and further k-points of its own for the field's response): 20 s on 16 vCPUs (AMD EPYC).", "pydefect, image-charge correction: 2 s on 4 vCPUs (Intel Xeon).", "HSE06 ΔSCF core-level binding energy from a ground state and a spin-polarised core-hole run (64 atoms, 9 k-points): 22 min on 32 vCPUs (AMD EPYC).", "r²SCAN single point (8 atoms, 72 k-points): 6 s on 4 vCPUs (AMD EPYC).", "r²SCAN ΔSCF core-level binding energy from a ground state and a spin-polarised core-hole run (64 atoms, 9 k-points): 76 s on 16 vCPUs (AMD EPYC).", "Together these used 12 vCPU-hours."]}}